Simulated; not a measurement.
{"what": "Modifying a surface, as before an etch: added Cl, on bare CoSi₂(111), ending in a Si–Co–Si trilayer", "coverage": "9 Cl atoms in the cell, which is 8.2 per nm², or 1 for each (1×1) cell of the unreconstructed face", "series": "The coverage changes, through 1, 4, 9, 14 and 18 in the cell.", "method": "Plane-wave PAW DFT in our DFT code, with a smooth cutoff centred on 570 eV, a shifted 3×3 mesh, a dipole correction, and Gaussian smearing of 0.2 eV, extrapolated to zero. Slabs and gases were relaxed in r²SCAN+rVV10. RPBE and rev-vdW-DF2 are single points on the r²SCAN+rVV10 structures and lattice, and of those only rev-vdW-DF2 has dispersion. The cell keeps the untreated lattice, so a modified layer can be strained. Energies have no zero-point, thermal or spin–orbit terms, and none is a barrier. Each slab's energy had a search for lower electronic states, spin-polarised ones included. Each gas is the lowest of a few shapes, in each functional's own lowest spin, which needn't be the measured ground state.", "starting_surface": "Co₂₇Si₅₄, over 109.8 Å². The slab was cut from the bulk crystal, with 3 Si–Co–Si trilayers. The lowest is held at the bulk's places.", "search": "Basin hopping with short anneals, on the learned potentials PET-MAD-XS and PET-MAD-S (1.6), which have no spin, tried 15,988 structures, with the added atoms on the surface, in its bonds and beneath it. The lowest structures with other added elements were also tried here, first on a learned potential. The surface's own atoms could move, but none was added or lost. A structure didn't count if a molecule had come off, if two like added atoms had bonded, if one lay among the held atoms, or if it stood over 6 Å above the starting top. DFT calculated 16 of them and relaxed 3, with PET-MAD-S choosing the optimiser's steps. DFT ranked them without spin, apart from the few that had a search for lower states. The lowest in this cell needn't be the real surface's form, nor one that it can reach.", "known_errors": "This surface's values haven't been checked against measurements. On elemental metals, r²SCAN+rVV10 overbound 14 measured adatoms by a mean 12% of their bonds (0.41 eV), and RPBE erred by 5%. Against nine measured enthalpies of reactions among main-group gases, the bare electronic energies were off by a mean 2% (0.16 eV) in r²SCAN+rVV10, 8% in RPBE, 5% in rev-vdW-DF2 and 2% in HSE06. Against four of tungsten's fluorides, which also lack spin–orbit coupling, r²SCAN+rVV10 overbound by a mean 7% (0.9 eV). Removal energies haven't been checked against measurements, and aren't etch rates. They can jump by several eV between coverages, with how well the hole heals. Of about 1,600 whose remaining atoms another calculation also reached, a fifth were over 10% lower with the rest in its lowest known form. RPBE's removal energies can be far below the others'. In one test each on Si, TiN and HfO₂, relaxing the slabs in RPBE at its own volume raised them by 1, 5 and 19% (up to 0.65 eV), which closed under a fifth of that difference. A second search, twice as hard and from another seed, ended over 0.05 eV a cell above or below the first in 3 of 78 plain overlayers, and in 33 of 76 rebuilt layers. Those 33 differed by a median 3% of the mean reaction energy (0.04 eV), and four by over 10%. On the same structures and one k-point, VASP differed from our DFT code by a mean 0.7% in both 173 reaction energies (0.01 eV) and 100 removal energies (0.03 eV). ", "lowest_structure_in_r²SCAN+rVV10": "The added atoms lie on the surface, and break none of its back bonds.", "reaction_energies_eV (negative is downhill)": [{"reaction": "1/2 Cl₂(g) → Cl(surface)", "mean_from_the_starting_surface": {"r²SCAN+rVV10": -2.37, "RPBE": -1.7, "rev-vdW-DF2": -2.09}, "methods_on_its_sign": "they agree", "mean_from_4_to_9_in_the_cell": {"r²SCAN+rVV10": -2.48, "RPBE": -1.82, "rev-vdW-DF2": -2.22}}, {"reaction": "Cl(g) → Cl(surface)", "mean_from_the_starting_surface": {"r²SCAN+rVV10": -3.68, "RPBE": -2.99, "rev-vdW-DF2": -3.5}, "methods_on_its_sign": "they agree"}, {"reaction": "HCl(g) → Cl(surface) + 1/2 H₂(g)", "mean_from_the_starting_surface": {"r²SCAN+rVV10": -1.41, "RPBE": -0.79, "rev-vdW-DF2": -1.23}, "methods_on_its_sign": "they agree"}], "taking_off_an_atom": {"about": "The energy to take one atom of the surface into the gas, alone or with ligands from within 5 Å. PET-MAD-S ranked up to 12 unlike atoms that have enough within that reach, mostly with only their own and the nearest others, and DFT relaxed what the easiest of those left behind. That had no further search, so each value is an upper bound on its reaction's energy in this cell. A lone atom was taken from a modified site. Bonds and moves are net changes, since a like atom can drop into the hole. Only these products were tried.", "from_this_surface": [{"leaves_as": "CoCl₃(g)", "its_unpaired_electrons_in_r²SCAN+rVV10": 4, "energy_eV": {"r²SCAN+rVV10": 7.15, "RPBE": 5.31, "rev-vdW-DF2": 7.06}, "methods_on_the_sign": "they agree", "bonds_cut": {"Si–Cl": 3, "Co–Si": 7}, "its_ligands": "It had none of its 3 ligands, and took 3 from other atoms.", "atoms_tried": 1, "largest_move_of_the_rest_Å": 0.61}, {"leaves_as": "SiCl₄(g)", "its_unpaired_electrons_in_r²SCAN+rVV10": 0, "energy_eV": {"r²SCAN+rVV10": 4.12, "RPBE": 1.96, "rev-vdW-DF2": 3.73}, "methods_on_the_sign": "they agree", "bonds_cut": {"Si–Si": 3, "Co–Si": 3, "Si–Cl": 3}, "its_ligands": "It had 1 of its 4 ligands, and took 3 from other atoms.", "atoms_tried": 1, "largest_move_of_the_rest_Å": 0.51}], "from_the_starting_surface": [{"leaves_as": "Co(g)", "its_unpaired_electrons_in_r²SCAN+rVV10": 3, "energy_eV": {"r²SCAN+rVV10": 6.18, "RPBE": 5.77, "rev-vdW-DF2": 6.63}, "methods_on_the_sign": "they agree", "bonds_cut": {"Co–Si": 7}, "atoms_tried": 1, "largest_move_of_the_rest_Å": 0.15}]}, "the_modified_layer": {"about": "All in r²SCAN+rVV10, as means over each group. For the surface's own atoms, two numbers are the values before and after the modification. Bonds are judged by distance. A back bond joins two of the starting surface's atoms, other than H and terminal groups, and counts as broken once it's 25% longer or another atom has gone into it. ICOHP (more negative for a stronger covalent bond, and not a bond energy) and the bond order ICOBI come from our DFT code's own, still provisional projection, and compare only between bonds of the same elements. Bader's charges are left out where their basins are in doubt. Löwdin's depend on the projection, and show only trends.", "added_atoms": [{"atoms": "9 Cl, bonded to 1 Si", "height_over_those_Å": 2.04, "Bader_charge_e": -0.74, "Löwdin_charge_e": -0.17, "Cl–Si": {"length_Å": 2.046, "ICOHP_eV": -7.25, "ICOBI": 0.88}}], "lowest_and_highest_added_atom_over_the_starting_top_Å": [1.9, 1.91], "mean_distance_to_the_nearest_like_added_atom_Å": {"Cl": 3.75}, "the_surface's_atoms": [{"atoms": "9 Si, bonded to 1 Cl of the added atoms", "rise_Å": -0.14, "Bader_charge_e": [0.41, 1.01], "change_of_Löwdin_charge_e": 0.38, "back_bonds_an_atom": {"before": 3.0, "kept": 3.0, "new": {"Si": 3.0}}, "kept_back_bonds": {"to": "Co", "length_Å": [2.264, 2.391], "ICOHP_eV": [-2.43, -1.72], "ICOBI": [0.438, 0.318]}}], "broken_back_bonds_in_the_cell": 0}, "levels_eV": {"work_function_before_and_after": {"r²SCAN+rVV10": [5.33, 5.92], "RPBE": [5.05, 5.65], "rev-vdW-DF2": [5.3, 5.88]}, "its_change": {"r²SCAN+rVV10": 0.59, "RPBE": 0.6, "rev-vdW-DF2": 0.58}}, "other_structures": {"others_that_r²SCAN+rVV10_relaxed_to_within_0.01_to_0.2_eV_a_cell": 0}, "structure": {"about": "Relaxed in r²SCAN+rVV10, in Cartesian Å, and without its 36 deepest atoms.", "cell": [[11.259, 0.0, 0.0], [-5.629, 9.75, 0.0], [0.0, 0.0, 27.0]], "added": ["Cl 6.36 5.83 11.50", "Cl 8.24 2.58 11.50", "Cl 4.49 9.08 11.50", "Cl 2.61 5.83 11.50", "Cl 4.49 2.58 11.50", "Cl 0.73 2.58 11.50", "Cl -3.02 9.08 11.49", "Cl 0.73 9.08 11.49", "Cl -1.14 5.83 11.49"], "others": ["Si 6.42 5.87 9.45", "Si 8.30 2.62 9.45", "Si 2.67 5.87 9.45", "Si 4.54 9.12 9.45", "Si 4.54 2.62 9.45", "Si 0.79 2.62 9.45", "Si 0.79 9.12 9.45", "Si -2.96 9.12 9.45", "Si -1.09 5.87 9.45", "Co 4.53 6.94 8.44", "Co 8.29 0.44 8.44", "Co 6.41 3.69 8.44", "Co -1.09 3.69 8.44", "Co -2.97 6.94 8.44", "Co 2.66 3.69 8.44", "Co 0.78 6.94 8.44", "Co 4.53 0.44 8.44", "Co 0.78 0.44 8.44", "Si 6.39 8.02 8.15", "Si 0.76 4.77 8.15", "Si 2.64 1.52 8.15", "Si 2.64 8.02 8.15", "Si -1.11 8.02 8.15", "Si 6.39 1.52 8.15", "Si 10.15 1.52 8.15", "Si 4.52 4.77 8.15", "Si 8.27 4.77 8.15", "Si 1.88 3.24 6.41", "Si 1.88 9.74 6.41", "Si 5.63 3.24 6.41", "Si 9.38 3.24 6.41", "Si 0.00 6.49 6.41", "Si 7.50 6.49 6.41", "Si -1.88 9.74 6.41", "Si 5.63 9.74 6.41", "Si 3.75 6.49 6.41", "Co 5.61 1.07 5.89", "Co 9.37 1.07 5.89", "Co -0.02 4.32 5.89", "Co 3.74 4.32 5.89", "Co 7.49 4.32 5.89", "Co -1.89 7.57 5.89", "Co 1.86 7.57 5.89", "Co 1.86 1.07 5.89", "Co 5.61 7.57 5.89"]}, "run_times": ["r²SCAN+rVV10 relaxation of the starting surface in our DFT code, with other functionals' single points (81 atoms): 1,165 s on 16 vCPUs (AMD EPYC).", "r²SCAN+rVV10 relaxations of a gas in our DFT code, with other functionals' single points, 7 runs (1 to 5 atoms): 29 to 3,170 s each on 8 vCPUs (AMD EPYC).", "relaxations with the treatment undone, on the learned potential PET-MAD-S (1.6): 21 s on 32 vCPUs (AMD EPYC).", "r²SCAN+rVV10 relaxations of the surfaces that products leave behind, in our DFT code, with other functionals' single points, 2 runs (80 to 86 atoms): 651 to 1,868 s each on 32 vCPUs (AMD EPYC, Intel Xeon).", "basin hopping on the learned potentials PET-MAD-XS and PET-MAD-S (1.6), 2 runs (90 atoms): 1,305 to 1,954 s each on 16 vCPUs (AMD EPYC, Intel Xeon).", "r²SCAN+rVV10 relaxations of a coverage's candidates in our DFT code, with other functionals' single points (90 atoms): 1,547 s on 32 vCPUs (AMD EPYC).", "relaxations with a learned potential, and not DFT (90 atoms): 1 s on one shared H100."]}